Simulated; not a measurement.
{"formula": "Pd3Au2Zn", "space_group": "Cmmm", "property": "Bader charges", "method": {"name": "r²SCAN, with Bader's analysis of the density", "program": "our DFT code", "known_error": "In our tests on over 100 crystals, our DFT code's and VASP's mean charges of an element differed by 0.01 e in the median, and by about 0.3 e at most, in perchlorates, where our DFT code's match a calculation with all the electrons."}, "notes": ["Sites are numbered by element in the order of the structure's list, and are given only where an element's atoms differ by 0.05 e or more.", "A Bader charge is not an oxidation state: in a salt it's usually smaller, and in an alloy it also counts how the atoms share the space.", "Our own script averages the atoms' charges, and gives any maximum of the density on a bond between two like atoms of a non-metal or metalloid to those atoms.", "Electrons between the atoms, as in an electride, count as an atom's unless the density has a maximum there.", "The values leave out spin–orbit coupling."], "values": {"mean_charges_e": {"Pd": -0.08, "Au": -0.16, "Zn": 0.57}, "charges_of_unlike_sites_e": {"Pd1": -0.05, "Pd2": -0.1, "Au1": -0.13, "Au2": -0.24, "Au3": -0.13}, "mean_basin_volumes_Å3": {"Pd": 15.6, "Au": 17.7, "Zn": 11.0}}, "structure": {"cell": {"a": 4.274, "b": 12.841, "c": 6.795}, "sites": [["Pd", "4k", 0, 0, 0.2582], ["Pd", "8n", 0, 0.3267, 0.2743], ["Au", "2b", 0.5, 0, 0], ["Au", "2c", 0.5, 0, 0.5], ["Au", "4i", 0, 0.1672, 0], ["Zn", "4j", 0, 0.1608, 0.5]], "relaxed_in": "r²SCAN", "starting_structure": "a calculated one from the Alexandria database"}, "ground_state": {"method": "r²SCAN", "program": "our DFT code", "energy_above_hull_meV_per_atom": 10, "magnetic_order": "none"}, "run_times": {"this_property": ["Our DFT code, r²SCAN single point with Bader charges (12 atoms, 480 k-points): 82 s on 4 vCPUs (Intel Xeon)."]}}